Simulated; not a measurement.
{"formula": "Fr2NaSbCl6", "space_group": "Fm-3m", "property": "refractive index and optical absorption", "method": {"name": "r²SCAN+rVV10 by independent particles, moved to HSE06's gap, without excitons, local fields, phonons or spin–orbit coupling", "program": "dft", "known_error": "In our tests on 54 crystals with direct gaps over 1.2 eV, it missed the refractive index measured below the gap by 3% on average, while Abbe numbers were about a quarter too high, and absorption near the edge was often only half the measured."}, "notes": ["The onsets share the error of HSE06's gap. In our tests on 31 oxides and halides of Zn, Cd, Ga, In, Ge, Sn or Sb, HSE06's gap was nearly always narrower than the measured one, by 0.55 eV on average.", "The remaining notes are on the crystal's structure and ground state.", "Nearly all the compounds of Fr from which the hull is built are copies of like elements' compounds, so a missing competing phase is likelier than usual.", "The gap of a halide in r²SCAN+rVV10 is typically 25 to 35% too narrow, by our tests."], "caution": "Some of these results are doubtful; see the notes after them.", "values": {"refractive_index_at_long_wavelengths": 1.87, "electronic_permittivity": 3.51, "refractive_index_at_589_nm": 1.93, "abbe_number": 20, "onset_of_direct_absorption_at_1_per_μm_eV": 4.08, "onset_above_band_gap_eV": 0.19, "onset_of_direct_absorption_at_10_per_μm_eV": 4.16, "direct_absorption_at_589_nm_per_μm": 0, "efficiency_of_an_ideal_solar_cell_0.5_μm_thick_by_direct_absorption_percent": 0.0}, "structure": {"cell": {"a": 10.735}, "sites": [["Fr", "8c", 0.25, 0.25, 0.25], ["Na", "4a", 0, 0, 0], ["Sb", "4b", 0.5, 0.5, 0.5], ["Cl", "24e", 0.2536, 0, 0]], "relaxed_in": "r²SCAN+rVV10", "starting_structure": "a guess, made by putting other elements into another crystal's structure, with its cell estimated from like compounds, by learned potentials and a fit to DFT's volumes"}, "ground_state": {"method": "r²SCAN+rVV10", "program": "dft", "energy_above_hull_meV_per_atom": 0, "magnetic_order": "none"}, "notes_on_the_results": {"notes": ["Every transition is moved up by 0.54 eV, which makes the least direct gap 4.08 eV, as in HSE06. The band gap in HSE06 is 3.88 eV, and without phonons nothing is absorbed between the two.", "The transition across r²SCAN+rVV10's least direct gap, at L, is allowed: its Kane energy 2|p|²/m is 1.85 eV, as a mean over polarisations.", "Up to 11 eV, the mean ε₂, smoothed by 0.1 eV, has 5 peaks, of which the lowest in energy and the most prominent are 2.8 at 4.4 eV, 4.9 at 4.9 eV, 4.8 at 6.8 eV and 4.4 at 9.8 eV.", "Spin–orbit coupling, which is left out, narrows the least direct gap by 0.10 eV, and may move the onsets by as much."]}, "run_times": {"this_property": ["HSE06 single point with band energies (10 atoms, 16 k-points, bands at 2 k-points): 10 s on 16 vCPUs (Intel Xeon).", "r²SCAN+rVV10 single point with independent-particle optics, 2 runs (10 atoms, 4×4×4 k-mesh): 40 s (1 k-point for the optics, 27 empty bands) and 6.4 min (55 empty bands, k·p interpolation between the k-points) on 4 vCPUs (Intel Xeon).", "Together these used 31 vCPU-minutes."]}}